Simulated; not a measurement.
{"formula": "Rb2CuPu3O12", "space_group": "P-1", "property": "Bader charges", "method": {"name": "r²SCAN+U (U = 1 eV on Pu), with Bader's analysis of the density", "program": "our DFT code", "known_error": "In our tests on over 100 crystals, our DFT code's and VASP's mean charges of an element differed by 0.01 e in the median, and by about 0.3 e at most, in perchlorates, where our DFT code's match a calculation with all the electrons."}, "notes": ["Sites are numbered by element in the order of the structure's list, and are given only where an element's atoms differ by 0.05 e or more.", "A Bader charge is not an oxidation state: in a salt it's usually smaller, and in an alloy it also counts how the atoms share the space.", "Our own script averages the atoms' charges, and gives any maximum of the density on a bond between two like atoms of a non-metal or metalloid to those atoms.", "The values leave out spin–orbit coupling.", "The remaining notes are on the crystal's structure and ground state.", "With spin–orbit coupling a gap in r²SCAN+U is usually too narrow, so it needn't be nearer the real one than the gap without.", "r²SCAN+U can choose the wrong magnetic order, or give one to a crystal that really has none.", "With a U, an order of the f orbitals can distort a crystal far more than it really does."], "caution": "The crystal's structure or ground state is in some doubt; see the notes after the results.", "structure": {"cell": {"a": 7.176, "b": 7.189, "c": 7.679, "alpha": 64.78, "beta": 64.27, "gamma": 65.77}, "sites": [["Rb", "2i", 0.4049, 0.3659, 0.3281], ["Cu", "1a", 0, 0, 0], ["Pu", "1b", 0, 0, 0.5], ["Pu", "1c", 0, 0.5, 0], ["Pu", "1d", 0.5, 0, 0], ["O", "2i", 0.0624, 0.6991, 0.0544], ["O", "2i", 0.0688, 0.0974, 0.6394], ["O", "2i", 0.0753, 0.6563, 0.7166], ["O", "2i", 0.3, 0.9582, 0.9319], ["O", "2i", 0.302, 0.9307, 0.3385], ["O", "2i", 0.3401, 0.316, 0.9568]], "relaxed_in": "r²SCAN+U (U = 1 eV on Pu)", "starting_structure": "a calculated one from the Alexandria database"}, "values": {"mean_charges_e": {"Rb": 0.92, "Cu": 1.33, "Pu": 2.75, "O": -0.95}, "charges_of_unlike_sites_e": {"Pu1": 2.78, "Pu2": 2.78, "Pu3": 2.71, "O1": -0.91, "O2": -0.86, "O3": -0.97, "O4": -0.94, "O5": -0.99, "O6": -1.05}, "mean_basin_volumes_Å3": {"Rb": 30.3, "Cu": 9.1, "Pu": 13.7, "O": 16.1}}, "ground_state": {"method": "r²SCAN+U", "program": "our DFT code", "energy_above_hull_meV_per_atom": 102, "magnetic_order": "ferrimagnetic"}, "notes_on_the_results": {"notes": ["The basins leave out 2% of the cell, where the density is under 0.001 electrons per bohr³.", "The remaining notes are on the crystal's structure and ground state.", "The crystal's relaxation began in space group R-3m with 18 atoms in the primitive cell, and didn't keep that symmetry.", "The ground state's moments on plutonium are the spins alone, without the orbital moments that spin–orbit coupling brings. The real moments on plutonium, and their order, may be quite different, or they may vanish.", "The crystal has moments on Cu, which has no U, and in our tests on such compounds the gap in r²SCAN+U was typically a third of HSE06's."]}, "run_times": {"this_property": ["Our DFT code, r²SCAN+U single point with Bader charges (18 atoms, 144 k-points, spin-polarised): 4.7 min on 16 vCPUs (Intel Xeon)."]}}